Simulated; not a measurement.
{"series": "abstraction by a radical, as the crystal changes (reaction: H(g) + Cl* → HCl(g); face: (001)-2×1; cover of the other sites: Cl)", "what_changes": "the crystal", "about": "These values are gathered from the members' own records, and the series may have further members that aren't given here. A pair of members is compared in the methods that have both. The methods disagree on it if two put it in opposite orders, each by more than any stated margin, and it's otherwise too close to tell if one is within that margin. Signs are counted likewise. A percentage is null where the mean size is within the margin. Agreement between methods doesn't show that they're right.", "quantities": [{"quantity": "the barrier from the lowest earlier minimum on the surface to the saddle, in eV", "methods_and_checks": ["Plane-wave PAW DFT on slabs in the DFT code, with no zero-point terms. A learned potential proposed the structures, r²SCAN+rVV10 converged them, and any other method is a single point on those. This sort of step missed our check against measurements. Against 3 measured activation energies for an H atom to take hydrogen from silicon or diamond, with zero-point terms added and the lowest of our mechanisms for each, r²SCAN+rVV10 was off by 0.15 eV on average (131% of their mean size), and too low in each. Most of that error is diamond's, as silicon has almost no barrier. RPBE has no dispersion term, so can put a state that dispersion binds, as it does a large adsorbed molecule, far too high. The methods' agreement is therefore also counted without it. A value “on a cluster” is a hybrid's on the slab, corrected to the named method on a cluster that is cut from it, and so isn't independent of that hybrid's."], "members": [{"member": "Ge, at a surface Ge atom", "r²SCAN+rVV10": 0.08, "CCSD(T) on a cluster": 0.22, "HSE06-D3(BJ)": 0.14, "rev-vdW-DF2": 0.02, "RPBE": 0.04, "ωB97M-V on a cluster": 0.24}, {"member": "Si, at a surface Si atom", "r²SCAN+rVV10": 0.25, "CCSD(T) on a cluster": 0.52, "HSE06-D3(BJ)": 0.36, "rev-vdW-DF2": 0.14, "RPBE": 0.18, "ωB97M-V on a cluster": 0.52}], "agreement": {"margin": 0.03, "all methods but CCSD(T) on a cluster and RPBE and ωB97M-V on a cluster": {"on_each_member's_sign": {"agree": 1, "disagree": 0, "too_close_to_tell": 1}, "on_each_pair's_order": {"agree": 1, "disagree": 0}}, "all methods": {"on_each_member's_sign": {"agree": 1, "disagree": 0, "too_close_to_tell": 1}, "on_each_pair's_order": {"agree": 1, "disagree": 0}}, "HSE06-D3(BJ) against r²SCAN+rVV10": {"on_each_member's_sign": {"agree": 2, "disagree": 0}, "on_each_pair's_order": {"agree": 1, "disagree": 0}, "mean_difference": 0.085, "mean_absolute_difference_as_percent_of_the_mean_size": 51.5, "mean_absolute_difference_in_changes_between_members_as_percent_of_their_mean_size": 29.4}, "rev-vdW-DF2 against r²SCAN+rVV10": {"on_each_member's_sign": {"agree": 1, "disagree": 0, "too_close_to_tell": 1}, "on_each_pair's_order": {"agree": 1, "disagree": 0}, "mean_difference": -0.085, "mean_absolute_difference_as_percent_of_the_mean_size": 51.5, "mean_absolute_difference_in_changes_between_members_as_percent_of_their_mean_size": 29.4}, "CCSD(T) on a cluster against r²SCAN+rVV10": {"on_each_member's_sign": {"agree": 2, "disagree": 0}, "on_each_pair's_order": {"agree": 1, "disagree": 0}, "mean_difference": 0.205, "mean_absolute_difference_as_percent_of_the_mean_size": 124.2, "mean_absolute_difference_in_changes_between_members_as_percent_of_their_mean_size": 76.5}, "RPBE against r²SCAN+rVV10": {"on_each_member's_sign": {"agree": 2, "disagree": 0}, "on_each_pair's_order": {"agree": 1, "disagree": 0}, "mean_difference": -0.055, "mean_absolute_difference_as_percent_of_the_mean_size": 33.3, "mean_absolute_difference_in_changes_between_members_as_percent_of_their_mean_size": 17.6}, "ωB97M-V on a cluster against r²SCAN+rVV10": {"on_each_member's_sign": {"agree": 2, "disagree": 0}, "on_each_pair's_order": {"agree": 1, "disagree": 0}, "mean_difference": 0.215, "mean_absolute_difference_as_percent_of_the_mean_size": 130.3, "mean_absolute_difference_in_changes_between_members_as_percent_of_their_mean_size": 64.7}}}, {"quantity": "the largest rise on the whole way from the reactants to the products, any desorption included, in eV", "methods_and_checks": ["Plane-wave PAW DFT on slabs in the DFT code, with no zero-point terms. A learned potential proposed the structures, r²SCAN+rVV10 converged them, and any other method is a single point on those. This sort of step missed our check against measurements. Against 3 measured activation energies for an H atom to take hydrogen from silicon or diamond, with zero-point terms added and the lowest of our mechanisms for each, r²SCAN+rVV10 was off by 0.15 eV on average (131% of their mean size), and too low in each. Most of that error is diamond's, as silicon has almost no barrier. RPBE has no dispersion term, so can put a state that dispersion binds, as it does a large adsorbed molecule, far too high. The methods' agreement is therefore also counted without it. A value “on a cluster” is a hybrid's on the slab, corrected to the named method on a cluster that is cut from it, and so isn't independent of that hybrid's."], "members": [{"member": "Ge, at a surface Ge atom", "r²SCAN+rVV10": 0.24, "CCSD(T) on a cluster": 0.23, "HSE06-D3(BJ)": 0.28, "rev-vdW-DF2": 0.26, "RPBE": 0.13, "ωB97M-V on a cluster": 0.26}, {"member": "Si, at a surface Si atom", "r²SCAN+rVV10": 0.25, "CCSD(T) on a cluster": 0.52, "HSE06-D3(BJ)": 0.36, "rev-vdW-DF2": 0.19, "RPBE": 0.26, "ωB97M-V on a cluster": 0.53}], "agreement": {"margin": 0.03, "all methods but CCSD(T) on a cluster and RPBE and ωB97M-V on a cluster": {"on_each_member's_sign": {"agree": 2, "disagree": 0}, "on_each_pair's_order": {"agree": 0, "disagree": 1}}, "all methods": {"on_each_member's_sign": {"agree": 2, "disagree": 0}, "on_each_pair's_order": {"agree": 0, "disagree": 1}}, "HSE06-D3(BJ) against r²SCAN+rVV10": {"on_each_member's_sign": {"agree": 2, "disagree": 0}, "on_each_pair's_order": {"agree": 0, "disagree": 0, "too_close_to_tell": 1}, "mean_difference": 0.075, "mean_absolute_difference_as_percent_of_the_mean_size": 30.6, "mean_absolute_difference_in_changes_between_members_as_percent_of_their_mean_size": null}, "rev-vdW-DF2 against r²SCAN+rVV10": {"on_each_member's_sign": {"agree": 2, "disagree": 0}, "on_each_pair's_order": {"agree": 0, "disagree": 0, "too_close_to_tell": 1}, "mean_difference": -0.02, "mean_absolute_difference_as_percent_of_the_mean_size": 16.3, "mean_absolute_difference_in_changes_between_members_as_percent_of_their_mean_size": null}, "CCSD(T) on a cluster against r²SCAN+rVV10": {"on_each_member's_sign": {"agree": 2, "disagree": 0}, "on_each_pair's_order": {"agree": 0, "disagree": 0, "too_close_to_tell": 1}, "mean_difference": 0.13, "mean_absolute_difference_as_percent_of_the_mean_size": 57.1, "mean_absolute_difference_in_changes_between_members_as_percent_of_their_mean_size": null}, "RPBE against r²SCAN+rVV10": {"on_each_member's_sign": {"agree": 2, "disagree": 0}, "on_each_pair's_order": {"agree": 0, "disagree": 0, "too_close_to_tell": 1}, "mean_difference": -0.05, "mean_absolute_difference_as_percent_of_the_mean_size": 24.5, "mean_absolute_difference_in_changes_between_members_as_percent_of_their_mean_size": null}, "ωB97M-V on a cluster against r²SCAN+rVV10": {"on_each_member's_sign": {"agree": 2, "disagree": 0}, "on_each_pair's_order": {"agree": 0, "disagree": 0, "too_close_to_tell": 1}, "mean_difference": 0.15, "mean_absolute_difference_as_percent_of_the_mean_size": 61.2, "mean_absolute_difference_in_changes_between_members_as_percent_of_their_mean_size": null}}}, {"quantity": "the saddle's energy from the gas, in eV", "methods_and_checks": ["Plane-wave PAW DFT on slabs in the DFT code, with no zero-point terms. A learned potential proposed the structures, r²SCAN+rVV10 converged them, and any other method is a single point on those. This sort of step missed our check against measurements. Against 3 measured activation energies for an H atom to take hydrogen from silicon or diamond, with zero-point terms added and the lowest of our mechanisms for each, r²SCAN+rVV10 was off by 0.15 eV on average (131% of their mean size), and too low in each. Most of that error is diamond's, as silicon has almost no barrier. RPBE has no dispersion term, so can put a state that dispersion binds, as it does a large adsorbed molecule, far too high. The methods' agreement is therefore also counted without it. A value “on a cluster” is a hybrid's on the slab, corrected to the named method on a cluster that is cut from it, and so isn't independent of that hybrid's."], "members": [{"member": "Ge, at a surface Ge atom", "r²SCAN+rVV10": 0.0, "CCSD(T) on a cluster": 0.21, "HSE06-D3(BJ)": 0.12, "rev-vdW-DF2": -0.05, "RPBE": 0.13, "ωB97M-V on a cluster": 0.25}, {"member": "Si, at a surface Si atom", "r²SCAN+rVV10": 0.18, "CCSD(T) on a cluster": 0.5, "HSE06-D3(BJ)": 0.34, "rev-vdW-DF2": 0.07, "RPBE": 0.26, "ωB97M-V on a cluster": 0.53}], "agreement": {"margin": 0.03, "all methods but CCSD(T) on a cluster and RPBE and ωB97M-V on a cluster": {"on_each_member's_sign": {"agree": 1, "disagree": 1}, "on_each_pair's_order": {"agree": 1, "disagree": 0}}, "all methods": {"on_each_member's_sign": {"agree": 1, "disagree": 1}, "on_each_pair's_order": {"agree": 1, "disagree": 0}}, "HSE06-D3(BJ) against r²SCAN+rVV10": {"on_each_member's_sign": {"agree": 1, "disagree": 0, "too_close_to_tell": 1}, "on_each_pair's_order": {"agree": 1, "disagree": 0}, "mean_difference": 0.14, "mean_absolute_difference_as_percent_of_the_mean_size": 155.6, "mean_absolute_difference_in_changes_between_members_as_percent_of_their_mean_size": 22.2}, "rev-vdW-DF2 against r²SCAN+rVV10": {"on_each_member's_sign": {"agree": 1, "disagree": 0, "too_close_to_tell": 1}, "on_each_pair's_order": {"agree": 1, "disagree": 0}, "mean_difference": -0.08, "mean_absolute_difference_as_percent_of_the_mean_size": 88.9, "mean_absolute_difference_in_changes_between_members_as_percent_of_their_mean_size": 33.3}, "CCSD(T) on a cluster against r²SCAN+rVV10": {"on_each_member's_sign": {"agree": 1, "disagree": 0, "too_close_to_tell": 1}, "on_each_pair's_order": {"agree": 1, "disagree": 0}, "mean_difference": 0.265, "mean_absolute_difference_as_percent_of_the_mean_size": 294.4, "mean_absolute_difference_in_changes_between_members_as_percent_of_their_mean_size": 61.1}, "RPBE against r²SCAN+rVV10": {"on_each_member's_sign": {"agree": 1, "disagree": 0, "too_close_to_tell": 1}, "on_each_pair's_order": {"agree": 1, "disagree": 0}, "mean_difference": 0.105, "mean_absolute_difference_as_percent_of_the_mean_size": 116.7, "mean_absolute_difference_in_changes_between_members_as_percent_of_their_mean_size": 27.8}, "ωB97M-V on a cluster against r²SCAN+rVV10": {"on_each_member's_sign": {"agree": 1, "disagree": 0, "too_close_to_tell": 1}, "on_each_pair's_order": {"agree": 1, "disagree": 0}, "mean_difference": 0.3, "mean_absolute_difference_as_percent_of_the_mean_size": 333.3, "mean_absolute_difference_in_changes_between_members_as_percent_of_their_mean_size": 55.6}}}, {"quantity": "the adsorption energy, in eV", "methods_and_checks": ["Plane-wave PAW DFT on slabs in the DFT code, with no zero-point terms. A learned potential proposed the structures, r²SCAN+rVV10 converged them, and any other method is a single point on those. This sort of step missed our check against measurements. Against 3 measured activation energies for an H atom to take hydrogen from silicon or diamond, with zero-point terms added and the lowest of our mechanisms for each, r²SCAN+rVV10 was off by 0.15 eV on average (131% of their mean size), and too low in each. Most of that error is diamond's, as silicon has almost no barrier. RPBE has no dispersion term, so can put a state that dispersion binds, as it does a large adsorbed molecule, far too high. The methods' agreement is therefore also counted without it. A value “on a cluster” is a hybrid's on the slab, corrected to the named method on a cluster that is cut from it, and so isn't independent of that hybrid's."], "members": [{"member": "Ge, at a surface Ge atom", "r²SCAN+rVV10": -0.07, "CCSD(T) on a cluster": -0.02, "HSE06-D3(BJ)": -0.02, "rev-vdW-DF2": -0.07, "RPBE": 0.08, "ωB97M-V on a cluster": 0.01}, {"member": "Si, at a surface Si atom", "r²SCAN+rVV10": -0.07, "CCSD(T) on a cluster": -0.01, "HSE06-D3(BJ)": -0.02, "rev-vdW-DF2": -0.07, "RPBE": 0.08, "ωB97M-V on a cluster": 0.01}], "agreement": {"margin": 0.03, "all methods but CCSD(T) on a cluster and RPBE and ωB97M-V on a cluster": {"on_each_member's_sign": {"agree": 0, "disagree": 0, "too_close_to_tell": 2}, "on_each_pair's_order": {"agree": 0, "disagree": 0, "too_close_to_tell": 1}}, "all methods": {"on_each_member's_sign": {"agree": 0, "disagree": 2}, "on_each_pair's_order": {"agree": 0, "disagree": 0, "too_close_to_tell": 1}}, "HSE06-D3(BJ) against r²SCAN+rVV10": {"on_each_member's_sign": {"agree": 0, "disagree": 0, "too_close_to_tell": 2}, "on_each_pair's_order": {"agree": 0, "disagree": 0, "too_close_to_tell": 1}, "mean_difference": 0.05, "mean_absolute_difference_as_percent_of_the_mean_size": 71.4, "mean_absolute_difference_in_changes_between_members_as_percent_of_their_mean_size": null}, "rev-vdW-DF2 against r²SCAN+rVV10": {"on_each_member's_sign": {"agree": 2, "disagree": 0}, "on_each_pair's_order": {"agree": 0, "disagree": 0, "too_close_to_tell": 1}, "mean_difference": 0.0, "mean_absolute_difference_as_percent_of_the_mean_size": 0.0, "mean_absolute_difference_in_changes_between_members_as_percent_of_their_mean_size": null}, "CCSD(T) on a cluster against r²SCAN+rVV10": {"on_each_member's_sign": {"agree": 0, "disagree": 0, "too_close_to_tell": 2}, "on_each_pair's_order": {"agree": 0, "disagree": 0, "too_close_to_tell": 1}, "mean_difference": 0.055, "mean_absolute_difference_as_percent_of_the_mean_size": 78.6, "mean_absolute_difference_in_changes_between_members_as_percent_of_their_mean_size": null}, "RPBE against r²SCAN+rVV10": {"on_each_member's_sign": {"agree": 0, "disagree": 2}, "on_each_pair's_order": {"agree": 0, "disagree": 0, "too_close_to_tell": 1}, "mean_difference": 0.15, "mean_absolute_difference_as_percent_of_the_mean_size": 214.3, "mean_absolute_difference_in_changes_between_members_as_percent_of_their_mean_size": null}, "ωB97M-V on a cluster against r²SCAN+rVV10": {"on_each_member's_sign": {"agree": 0, "disagree": 0, "too_close_to_tell": 2}, "on_each_pair's_order": {"agree": 0, "disagree": 0, "too_close_to_tell": 1}, "mean_difference": 0.08, "mean_absolute_difference_as_percent_of_the_mean_size": 114.3, "mean_absolute_difference_in_changes_between_members_as_percent_of_their_mean_size": null}}}, {"quantity": "the reaction energy, in eV", "methods_and_checks": ["Plane-wave PAW DFT on slabs in the DFT code, with no zero-point terms. A learned potential proposed the structures, r²SCAN+rVV10 converged them, and any other method is a single point on those. This sort of step missed our check against measurements. Against 3 measured activation energies for an H atom to take hydrogen from silicon or diamond, with zero-point terms added and the lowest of our mechanisms for each, r²SCAN+rVV10 was off by 0.15 eV on average (131% of their mean size), and too low in each. Most of that error is diamond's, as silicon has almost no barrier. RPBE has no dispersion term, so can put a state that dispersion binds, as it does a large adsorbed molecule, far too high. The methods' agreement is therefore also counted without it. A value “on a cluster” is a hybrid's on the slab, corrected to the named method on a cluster that is cut from it, and so isn't independent of that hybrid's."], "members": [{"member": "Ge, at a surface Ge atom", "r²SCAN+rVV10": -0.93, "CCSD(T) on a cluster": -0.93, "HSE06-D3(BJ)": -0.86, "rev-vdW-DF2": -1.12, "RPBE": -1.28, "ωB97M-V on a cluster": -0.93}, {"member": "Si, at a surface Si atom", "r²SCAN+rVV10": -0.37, "CCSD(T) on a cluster": -0.37, "HSE06-D3(BJ)": -0.33, "rev-vdW-DF2": -0.49, "RPBE": -0.72, "ωB97M-V on a cluster": -0.29}], "agreement": {"margin": 0.03, "all methods but CCSD(T) on a cluster and RPBE and ωB97M-V on a cluster": {"on_each_member's_sign": {"agree": 2, "disagree": 0}, "on_each_pair's_order": {"agree": 1, "disagree": 0}}, "all methods": {"on_each_member's_sign": {"agree": 2, "disagree": 0}, "on_each_pair's_order": {"agree": 1, "disagree": 0}}, "HSE06-D3(BJ) against r²SCAN+rVV10": {"on_each_member's_sign": {"agree": 2, "disagree": 0}, "on_each_pair's_order": {"agree": 1, "disagree": 0}, "mean_difference": 0.055, "mean_absolute_difference_as_percent_of_the_mean_size": 8.5, "mean_absolute_difference_in_changes_between_members_as_percent_of_their_mean_size": 5.4}, "rev-vdW-DF2 against r²SCAN+rVV10": {"on_each_member's_sign": {"agree": 2, "disagree": 0}, "on_each_pair's_order": {"agree": 1, "disagree": 0}, "mean_difference": -0.155, "mean_absolute_difference_as_percent_of_the_mean_size": 23.8, "mean_absolute_difference_in_changes_between_members_as_percent_of_their_mean_size": 12.5}, "CCSD(T) on a cluster against r²SCAN+rVV10": {"on_each_member's_sign": {"agree": 2, "disagree": 0}, "on_each_pair's_order": {"agree": 1, "disagree": 0}, "mean_difference": 0.0, "mean_absolute_difference_as_percent_of_the_mean_size": 0.0, "mean_absolute_difference_in_changes_between_members_as_percent_of_their_mean_size": 0.0}, "RPBE against r²SCAN+rVV10": {"on_each_member's_sign": {"agree": 2, "disagree": 0}, "on_each_pair's_order": {"agree": 1, "disagree": 0}, "mean_difference": -0.35, "mean_absolute_difference_as_percent_of_the_mean_size": 53.8, "mean_absolute_difference_in_changes_between_members_as_percent_of_their_mean_size": 0.0}, "ωB97M-V on a cluster against r²SCAN+rVV10": {"on_each_member's_sign": {"agree": 2, "disagree": 0}, "on_each_pair's_order": {"agree": 1, "disagree": 0}, "mean_difference": 0.04, "mean_absolute_difference_as_percent_of_the_mean_size": 6.2, "mean_absolute_difference_in_changes_between_members_as_percent_of_their_mean_size": 14.3}}}]}